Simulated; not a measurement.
{"formula": "Fe2CoPtN", "space_group": "P4/mmm", "property": "magnetic moments under pressure", "method": {"name": "r²SCAN, from cells of slightly less and more volume with the shape and atoms relaxed, at 0 K", "program": "dft", "known_error": "In our tests of r²SCAN on three strongly magnetic metals, the net moment's fall with pressure was within 12% of the measured one in two of them, but three times too small in YFe₂, and in 29 crystals whose d ln m/d ln V was 1 or more, another meta-GGA found no magnetic order in half, and typically differed by a factor of two in the rest."}, "notes": ["The values leave out spin–orbit coupling.", "The remaining notes are on the crystal's structure and ground state.", "r²SCAN can give a metal moments that are too large, or that the real one lacks, and can choose the wrong order."], "structure": {"cell": {"a": 3.873, "c": 3.755}, "sites": [["Fe", "2e", 0, 0.5, 0.5], ["Co", "1a", 0, 0, 0], ["Pt", "1c", 0.5, 0.5, 0], ["N", "1b", 0, 0, 0.5]], "relaxed_in": "r²SCAN", "starting_structure": "a calculated one from the Alexandria database"}, "values": {"log_moment_slope_with_log_volume": 0.52, "hydrostatic_bulk_modulus_GPa": 215}, "ground_state": {"method": "r²SCAN", "program": "dft", "energy_above_hull_meV_per_atom": 22, "magnetic_order": "ferromagnetic"}, "notes_on_the_results": {"notes": ["With 2% less and more volume (steps of 0.02 in ln V), and the shape and atoms relaxed, in the same magnetic order, the pressure changes by +4.51 and −4.09 GPa, which is a bulk modulus of 215 GPa. Each 1% of volume changes a by 0.37% and c by 0.27%.", "The integral of the spin density's size, which is 1.69 μB per atom, changes by −1.06% when squeezed and by +1.03% when stretched, so d ln m/d ln V is 0.52. The net moment changes by −0.062 and +0.063 μB per formula unit."]}, "run_times": {"this_property": ["r²SCAN relaxation in a fixed cell, 5 runs (5 atoms, 1,458 k-points, spin-polarised, 1 step): 9 to 10 s each on 16 vCPUs (AMD EPYC), summing to 48 s."]}}